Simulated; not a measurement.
{"formula": "PaOBr2", "space_group": "R3m", "property": "electric field gradients and quadrupole couplings", "method": {"name": "r²SCAN+rVV10", "program": "dft", "known_error": "These runs use the DFT code's usual PAW data, as the ground state did."}, "notes": ["The gradients are for atoms at rest. Vzz is the tensor's principal value of largest size. A coupling is the size of eQVzz/h, for the isotope's tabulated quadrupole moment Q (Stone, IAEA, INDC(NDS)-0833, 2021). A site's number counts its element's sites in the structure's order.", "Spin–orbit coupling is left out, which can move the gradients at and beside Pa. In our tests it moved some heavy elements' by next to nothing, and Bi's in Bi₂Se₃ by over half.", "The gradients are those of the magnetic state, whose order, uneven filling of the orbitals or slight distortion can give a site a gradient or an asymmetry that the structure's symmetry forbids. Where it makes a site's atoms differ, the largest is given. An NQR line leaves out the hyperfine field of that order, which would split it.", "The remaining notes are on the crystal's structure and ground state.", "Few compounds of Pa have been made, so a missing competing phase is likelier than usual.", "A partly filled 5f shell has several states in r²SCAN, and a calculation can end in one that is up to 0.1 eV per atom above the lowest, with another gap and another ranking of the magnetic orders.", "r²SCAN+rVV10 can give a metal moments that are too large, or that the real one lacks, and can choose the wrong order."], "caution": "Some of these results are doubtful; see the notes after them.", "structure": {"cell": {"a": 3.834, "c": 22.302}, "sites": [["Pa", "3a", 0, 0, 0], ["O", "3a", 0, 0, 0.3333], ["Br", "3a", 0, 0, 0.5703], ["Br", "3a", 0, 0, 0.763]], "relaxed_in": "r²SCAN+rVV10", "starting_structure": "a calculated one from the Alexandria database"}, "values": {"sites": {"Pa": {"Vzz_1e21_V_per_m2": null}, "O": {"Vzz_1e21_V_per_m2": -2.03, "asymmetry": 0.0, "isotope": "17O", "quadrupole_coupling_size_MHz": 1.26, "highest_NQR_line_MHz": 0.378}, "Br1": {"Vzz_1e21_V_per_m2": 6.27, "asymmetry": 0.0, "Vzz_axis": "along c", "isotope": "79Br", "quadrupole_coupling_size_MHz": 46.8, "highest_NQR_line_MHz": 23.4}, "Br2": {"Vzz_1e21_V_per_m2": 6.16, "asymmetry": 0.0, "Vzz_axis": "along c", "isotope": "79Br", "quadrupole_coupling_size_MHz": 46.0, "highest_NQR_line_MHz": 23.0}}}, "ground_state": {"method": "r²SCAN+rVV10", "program": "dft", "energy_above_hull_meV_per_atom": 0, "magnetic_order": "ferromagnetic", "kind_of_order_is_decided_in_this_method": false}, "notes_on_the_results": {"notes": ["In 10²¹ V/m², Vzz comes out as +71.5 (asymmetry 0.00) at Pa. That isn't given as a value, since the f shell may be partly filled, and this calculation can't be relied on for which of its orbitals are filled.", "By Löwdin's projections in the DFT code, Br1's p orbital along the axis of Vzz holds 1.72 electrons, and the two across it 1.76 each on average; Br2's p orbital along the axis of Vzz holds 1.72 electrons, and the two across it 1.76 each on average. These counts move charge from anions to cations, so they compare only between sites with like neighbours, and to about 0.03 electron. In our tests an imbalance of under 0.2 electron followed the gradient poorly.", "At O, a coarser mesh of k-points may change the gradient by up to a quarter, or by 0.04 × 10²¹ V/m² where it is small.", "The remaining notes are on the crystal's structure and ground state.", "The ground state's moments on protactinium are the spins alone, without the orbital moments that spin–orbit coupling brings. The real moments on protactinium, and their order, may be quite different, or they may vanish.", "The magnetic order is undecided, since the lowest states are too close to rank with confidence.", "r²SCAN puts the filled 5f levels of protactinium too high and the empty ones too low, which can close a gap, and then makes its magnetic order unreliable. Such salts are usually insulators, so the real crystal may well have a gap.", "Spin–orbit coupling takes the ground state's density of states at the Fermi level from 0.05 to 0.11 per eV per atom."]}, "run_times": {"this_property": ["r²SCAN+rVV10 single point with electric field gradients (4 atoms, 10,800 k-points, spin-polarised): 48 s on 16 vCPUs (Intel Xeon).", "r²SCAN+rVV10 single point with electric field gradients on a coarser k-mesh as a check (4 atoms, 4,624 k-points, spin-polarised): 3.0 min on 4 vCPUs (Intel Xeon).", "r²SCAN+rVV10 single point (4 atoms, 400 k-points, spin-polarised): 50 s on 4 vCPUs (Intel Xeon).", "Together these used 28 vCPU-minutes."]}}